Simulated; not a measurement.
{"formula": "NaLiCoO3", "space_group": "C2/c", "property": "refractive index and optical absorption", "method": {"name": "r²SCAN+U by independent particles, moved to HSE06's gap, without excitons, local fields, phonons or spin–orbit coupling", "program": "dft", "known_error": "We have no test on magnets, and in our tests on 54 other crystals with direct gaps over 1.2 eV, it missed the refractive index measured below the gap by 3% on average."}, "notes": ["The onsets share the error of HSE06's gap. In our tests on 44 magnetic insulators of 3d metals, HSE06 missed the measured gap, mostly an edge of absorption, by 0.7 eV on average, and was usually too wide.", "Coordinates of k are in the reciprocal axes of the conventional cell.", "The remaining notes are on the crystal's structure and ground state.", "In our tests on oxides, the gap in r²SCAN with a U missed measured ones by 0.5 eV on average, and was about as often too wide as too narrow.", "r²SCAN+U can choose the wrong magnetic order, or give one to a crystal that really has none."], "caution": "Some of these results are doubtful; see the notes after them.", "structure": {"cell": {"a": 5.07, "b": 9.99, "c": 5.005, "beta": 101.82}, "sites": [["Na", "4e", 0, 0.2455, 0.25], ["Li", "4e", 0, 0.9319, 0.25], ["Co", "4e", 0, 0.5659, 0.25], ["O", "4e", 0, 0.7375, 0.25], ["O", "8f", 0.2307, 0.454, 0.5075]], "relaxed_in": "r²SCAN+U (U = 2.3 eV on Co)", "starting_structure": "a calculated one from the Alexandria database"}, "values": {"refractive_index_at_long_wavelengths": 2.24, "electronic_permittivity": 5.04, "refractive_index_at_589_nm": 2.56, "refractive_index_at_589_nm_by_polarisation": {"at 44° from a": 2.31, "along b": 2.56, "at 32° from c": 2.79}, "birefringence_at_long_wavelengths": 0.479, "birefringence_at_589_nm": 0.479, "abbe_number": null, "onset_of_direct_absorption_at_1_per_μm_eV": 2.34, "onset_above_band_gap_eV": 0.07, "onset_of_direct_absorption_at_10_per_μm_eV": 2.37, "direct_absorption_at_589_nm_per_μm": 0, "efficiency_of_an_ideal_solar_cell_0.5_μm_thick_by_direct_absorption_percent": 15.0}, "ground_state": {"method": "r²SCAN+U", "program": "dft", "energy_above_hull_meV_per_atom": 68, "magnetic_order": "antiferromagnetic"}, "notes_on_the_results": {"notes": ["Every transition is moved up by 1.30 eV, which makes the least direct gap 2.34 eV, as in HSE06. The band gap in HSE06 is 2.27 eV, and without phonons nothing is absorbed between the two.", "The transition across r²SCAN+U's least direct gap, at the zone-boundary point k = (0.5, 0.5, −0.5), is weak: its Kane energy 2|p|²/m is 0.17 eV, as a mean over polarisations. No transition at that point up to 3.0 eV higher has a mean Kane energy of 1 eV. But absorption is strong just above that gap, so the transition across the least direct gap doesn't describe the edge.", "Some polarisation reaches 1 per μm at 2.34 eV, and at 2.62 eV all of them do, a spread of 0.28 eV. The first polarisation lies at 34° from a and the last along b, 90° apart.", "Up to 9 eV, the mean ε₂, smoothed by 0.1 eV, has peaks of 6.7 at 3.5 eV, 5.8 at 4.7 eV, 3.5 at 6.1 eV and 3.8 at 7.2 eV.", "The mean index rises by 0.1571 from 656 to 486 nm, for an Abbe number of 9.9, which doesn't count, since the crystal absorbs at or near those wavelengths.", "Sunlight (AM1.5G) offers 9.4 mA/cm² above the band gap of 2.27 eV, of which a film 500 nm thick on a mirror, with no reflection at its front, absorbs 8.3 by direct transitions. With only the radiative loss of a perfect absorber with that gap, a film's efficiency would be 15.0%. That is as uncertain as the absorption near the edge.", "The shift exceeds the gap that it corrects, so the strength of the absorption near the edge is uncertain. Where that absorption is strong, the index is uncertain too, even at long wavelengths. In a magnet one shift for all transitions is crude, and those within an ion's own shell, which colour many such crystals, are missing."]}, "run_times": {"this_property": ["HSE06 single point with band energies (12 atoms, 4×4×4 k-mesh, bands at 3 k-points, spin-polarised): 57 s on 16 vCPUs (Intel Xeon).", "r²SCAN+U single point with independent-particle optics (12 atoms, 288 k-points, 88 bands, k·p interpolation between the k-points, spin-polarised): 53 s on 16 vCPUs (Intel Xeon).", "r²SCAN+U single point with independent-particle optics (12 atoms, 288 k-points, 1 k-point for the optics, 26 empty bands, spin-polarised): 62 s on 16 vCPUs (Intel Xeon).", "Together these used 46 vCPU-minutes."]}}